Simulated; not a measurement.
{"formula": "YCu", "space_group": "Pm-3m", "property": "orbital make-up of the electronic states", "method": {"name": "r²SCAN, with Löwdin's projections of the states", "program": "our DFT code", "known_error": "In our tests on 61 crystals, our DFT code and VASP agreed within 0.05 eV on a centre and 1 point on a share nine times in ten, but another choice of orbitals often changes a share by 10 to 60% of itself, and typically moves a centre by 0.1 eV, or by 0.3 for an early metal's d and 0.7 for a metal's p."}, "notes": ["Our DFT code projects the states on free atoms' orbitals, made orthogonal by Löwdin's method, and our own script averages over energy, so counts and shares are approximate.", "A shell's centre is the mean energy of the middle 80% of its filled states, over all its element's atoms, and its marks are the means around their 10% and 90% points. Its count includes its share of the bonds, so a formally empty shell has one too.", "Energies are from the Fermi level, and states are counted down to −12 eV, or −17 for Y 4d. A shell may have gaps between its marks, so its centre is a mean and needn't be a level. Weight in a distant band can pull a mark far out, and the centre too.", "Densities of states are of both spins, and are converged to about 5%, except beside narrow peaks and in dips. Those at the Fermi level are averaged over about 0.1 eV, so beside a steep edge they take in its tail.", "The rest of the states lies in shells that aren't named, such as most elements' outer s, or in no orbital, as between the atoms. Most metals' empty p shells aren't projected on, so their neighbours' counts and shares take in part of that weight.", "The d shell of Y is wide enough to take in part of the neighbours' states, so its weight in the filled states and at the Fermi level can be too high.", "The remaining notes are on the crystal's structure and ground state.", "A real form can lie above another if it is made at high pressure or temperature. DFT can also misrank two forms, as r²SCAN puts rutile above anatase, and hcp Co above bcc."], "caution": "The crystal's structure or ground state is in some doubt; see the notes after the results.", "values": {"filled_shells": {"Y 4d": {"electrons_per_atom": 2.3, "centre_eV": -1.98, "lower_mark_eV": -4.0, "upper_mark_eV": -0.3}, "Cu 3d": {"electrons_per_atom": 9.7, "centre_eV": -3.14, "lower_mark_eV": -3.5, "upper_mark_eV": -2.7}}, "states_at_the_fermi_level_per_eV_per_atom": 0.53, "mean_states_per_eV_per_atom_in_ranges_from_the_fermi_level": {"−1.5 to 0 eV": 0.59, "−0.3 to 0 eV": 0.57, "0 to 0.3 eV": 0.54, "0 to 1.5 eV": 0.7}, "shares_at_the_fermi_level_percent": {"Y 4d": 66, "Cu 3d": 8, "the rest": 26}, "states_at_the_fermi_level_per_eV_per_atom_of_its_element": {"Y 4d": 0.7, "Cu 3d": 0.09}}, "structure": {"cell": {"a": 3.463}, "sites": [["Y", "1a", 0, 0, 0], ["Cu", "1b", 0.5, 0.5, 0.5]], "relaxed_in": "r²SCAN", "starting_structure": "a calculated one from the Materials Project"}, "ground_state": {"method": "r²SCAN", "program": "our DFT code", "energy_above_hull_meV_per_atom": 21, "magnetic_order": "none"}, "notes_on_the_results": {"notes": ["Within 1.5 eV of the Fermi level the density of states, per eV and atom and averaged over about 0.1 eV, is highest (2.03) at +0.70 eV. It stays above half of that from +0.53 to +0.88 eV. Within 1.5 eV of the Fermi level it is lowest (0.063) at +1.25 eV.", "The remaining notes are on the crystal's structure and ground state.", "The crystal lies 21 meV per atom above another structure of this formula, one from the Materials Project in space group Pnma."]}, "run_times": {"this_property": ["Our DFT code, r²SCAN single point with density of states (2 atoms, 10×10×10 k-mesh, 19×19×19 k-mesh for the density of states): 5 s on 4 vCPUs (AMD EPYC)."]}}